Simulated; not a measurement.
{"formula": "RbPbGaF6", "space_group": "P312", "property": "Bader charges", "method": {"name": "r²SCAN, with Bader's analysis of the density", "program": "our DFT code", "known_error": "In our tests on over 100 crystals, our DFT code's and VASP's mean charges of an element differed by 0.01 e in the median, and by about 0.3 e at most, in perchlorates, where our DFT code's match a calculation with all the electrons."}, "notes": ["A Bader charge is not an oxidation state: in a salt it's usually smaller, and in an alloy it also counts how the atoms share the space.", "Our own script averages the atoms' charges, and gives any maximum of the density on a bond between two like atoms of a non-metal or metalloid to those atoms.", "The values leave out spin–orbit coupling.", "The remaining notes are on the crystal's structure and ground state.", "Without spin–orbit coupling, the gap in r²SCAN of a halide of Tl or Pb is typically about 10% too narrow.", "With spin–orbit coupling a gap in r²SCAN is usually too narrow, so it needn't be nearer the real one than the gap without."], "structure": {"cell": {"a": 5.967, "c": 5.616}, "sites": [["Rb", "1a", 0, 0, 0], ["Pb", "1d", "1/3", "2/3", 0.5], ["Ga", "1f", "2/3", "1/3", 0.5], ["F", "6l", 0.4083, 0.0662, 0.6926]], "relaxed_in": "r²SCAN", "starting_structure": "a calculated one from the Alexandria database"}, "values": {"mean_charges_e": {"Rb": 0.93, "Pb": 1.61, "Ga": 2.19, "F": -0.79}, "mean_basin_volumes_Å3": {"Rb": 28.1, "Pb": 23.6, "Ga": 6.5, "F": 17.1}}, "ground_state": {"method": "r²SCAN", "program": "our DFT code", "energy_above_hull_meV_per_atom": 59, "magnetic_order": "none"}, "notes_on_the_results": {"notes": ["The basins leave out 7% of the cell, where the density is under 0.001 electrons per bohr³."]}, "run_times": {"this_property": ["Our DFT code, r²SCAN single point with Bader charges (9 atoms, 7×7×7 k-mesh): 13 s on 4 vCPUs (Intel Xeon)."]}}